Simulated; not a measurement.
{"formula": "ScCl", "space_group": "R-3m", "property": "a calculation that gave no result", "of": {"calculation": "magnetocrystalline anisotropy", "settings": {"functional": "r2SCAN", "self-consistent": false}}, "method": {"name": "magnetocrystalline anisotropy, for the crystal as relaxed in r²SCAN+rVV10", "program": "dft"}, "notes": ["The remaining notes are on the crystal's structure and ground state.", "Without a U, r²SCAN+rVV10 can turn an insulating oxide or halide with moments into a metal.", "r²SCAN+rVV10 can give a metal moments that are too large, or that the real one lacks, and can choose the wrong order."], "caution": "The crystal's structure or ground state is in some doubt; see the notes after the results.", "structure": {"cell": {"a": 3.459, "c": 26.536}, "sites": [["Sc", "6c", 0, 0, 0.214], ["Cl", "6c", 0, 0, 0.3913]], "relaxed_in": "r²SCAN+rVV10", "starting_structure": "a calculated one from the Materials Project"}, "ground_state": {"method": "r²SCAN+rVV10", "program": "dft", "energy_above_hull_meV_per_atom": 0, "magnetic_order": "ferromagnetic", "kind_of_order_is_decided_in_this_method": false}, "notes_on_the_results": {"notes": ["The anisotropy is not settled, since the spins' response to spin–orbit coupling could not be solved.", "The remaining notes are on the crystal's structure and ground state.", "The magnetic order is undecided, since the lowest states are too close to rank with confidence."]}, "run_times": {"this_calculation": ["r²SCAN single point with force-theorem magnetic anisotropy, stopped by an error (4 atoms, 512 k-points, spin-polarised): 12 s on 16 vCPUs (AMD EPYC)."]}}